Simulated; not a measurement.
{"formula": "WCo3", "space_group": "Pm-3m", "property": "phonon-limited electrical resistivity", "method": {"name": "An attempt at harmonic phonons and their coupling to the electrons by linear response in r²SCAN, without spin–orbit coupling, and then at the Boltzmann equation, whose result our own script scales to the converged plasma energy", "program": "dft", "known_error": "In our tests it gave 0.35 to 1.6 times the measured resistivities of 37 compounds, and typically 0.85 times."}, "notes": ["Its metals are perfectly ordered here, and a real alloy of them may not be. The resistivity is the ordered model's. Scattering by disorder is left out, and can far outweigh the phonons', so the disordered alloy's may be many times higher.", "The remaining notes are on the crystal's structure and ground state.", "r²SCAN puts the magnetic metals Cr, Fe and Co too low in energy beside many of their compounds, so one that has been made can seem unstable, most of all where that element is among its competing phases.", "r²SCAN can give a metal moments that are too large, or that the real one lacks, and can choose the wrong order."], "caution": "Some of these results are doubtful; see the notes after them.", "values": {"resistivity_300K_microohm_cm": null}, "structure": {"cell": {"a": 3.565}, "sites": [["W", "1a", 0, 0, 0], ["Co", "3c", 0, 0.5, 0.5]], "relaxed_in": "r²SCAN", "starting_structure": "a calculated one from the Open Quantum Materials Database"}, "ground_state": {"method": "r²SCAN", "program": "dft", "energy_above_hull_meV_per_atom": 147, "magnetic_order": "ferromagnetic"}, "notes_on_the_results": {"notes": ["No value is given. The ground state has moments, which a run in PBEsol didn't keep, and this calculation is of the crystal without them.", "The run for the linear response has 3.9 times as many states at the Fermi level as the ground state's, so its coupling could be that of another state. Relaxed again, its volume is 0.6% smaller. The run's numbers follow all the same. They may be far off.", "The DFT code relaxed the crystal again in r²SCAN, where its volume is 0.6% smaller. Linear response gave its harmonic phonons and their coupling to the electrons, on a mesh that stands for a supercell 12 Å wide. The electrons' smearing of 0.4 eV, with which the phonons were calculated, can hide a weak charge-density wave. For the sums over the Fermi surface, the phonons and their coupling were interpolated onto a much denser mesh.", "By the Boltzmann equation, phonons give a perfect crystal 19.8 μΩ cm at 300 K.", "Carriers, in r²SCAN: a plasma energy of 4.14 eV, 1.26 states per eV per atom at the Fermi level, and a root mean square speed of 0.24 × 10⁶ m/s. The density of states is averaged over much less than 0.1 eV, and a mean over that range differs from it.", "Scattering: λ = 0.33, and λ_tr = 0.36 with each collision counted by how much it turns the current. Half of λ_tr comes from phonons under 28.5 meV. The lifetime, by Drude's formula, is 14.4 fs.", "In μΩ cm, the resistivity is 1207 λ_tr over the square of the plasma energy in eV, times 0.91 for how fully 300 K excites the phonons, and times 0.86 for the rest: the current favours the states that scatter least, and the bands change within kT of the Fermi level. With only the temperature and the phonons' excitation changed, as in Ziman's formula, it rises by 0.394% per K at 300 K, and falls to 1.84 μΩ cm at 77 K, where that formula errs high. Half of the resistivity at 77 K comes from phonons under 23.3 meV.", "The mean free path, weighted by the current, is 8.00 nm. A square wire 8 nm wide along an edge of the cubic cell would have 36.5 μΩ cm, if its walls scatter every electron diffusely. Wires in other directions may differ: in our two tests on cubic metals, they gave up to 7% more in NiAl, and about twice as much in ReO₃.", "By Drude's formula, the resistivity is scaled from the plasma energy on the Fermi surface's mesh to the converged one. The mean free path isn't scaled, and its change with the mesh isn't given. With an eighth of the points on the mesh for the Fermi surface, the resistivity comes out within 1%, and the wire's differs by under 1%. The density of states on the mesh for the Fermi surface is 4% above the converged one, so λ is probably about as much too high. The figure that is given for the states at the Fermi level is the converged one, and not the mesh's. The phonons' own mesh wasn't refined.", "The Fermi level lies on a narrow peak, where the density of states is 60% above its mean over about 0.2 eV either way. The smeared phonons don't feel that peak, and scattering would wash it out, so λ may be too high. Spin fluctuations are left out, and if they are strong here they would add to the resistivity. Spin–orbit coupling is left out, which may matter with W.", "The remaining notes are on the crystal's structure and ground state.", "Another structure of this formula, a measured one (COD 1524836) in space group P6_3/mmc, lies 59 meV per atom below the crystal."]}, "run_times": {"this_property": ["r²SCAN single point (4 atoms, 256 k-points): 4 s on 4 vCPUs (Intel Xeon).", "r²SCAN relaxation, 2 runs (4 atoms): 12 s (864 k-points, 5 steps) and 15 s (4,394 k-points, 2 steps) on 4 vCPUs (Intel Xeon).", "r²SCAN DFPT electron–phonon coupling with its ground state, Boltzmann resistivity and Eliashberg equations (4 atoms, 864 k-points, 32-point q-mesh, 16,384-point fine k- and q-mesh): 6.9 min on 16 vCPUs (AMD EPYC).", "Together these used 1.9 vCPU-hours."]}}